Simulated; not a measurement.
{"formula": "Ti3Co", "space_group": "Pnma", "property": "relaxed structure and formation energy", "method": {"name": "r²SCAN", "program": "dft", "known_error": "On magnetic metals in our tests, it missed measured formation enthalpies by 0.08 eV per atom and volumes by 2% on average. Its competing phases and elements may have used any of our builds. Put on one zero, their energies agreed within 0.13 meV per atom in nine of ten, but about one magnetic run in fifty ended in another state."}, "notes": ["A learned potential took the relaxation's first steps, and DFT finished it. No distortion of lower symmetry was looked for, except any that an order of spins or orbitals brings, so the crystal may be unstable against one.", "The hull is built from a list of measured and predicted phases of these elements, in the same method. Most of those were relaxed by a learned potential and then loosely by DFT, which in a few left the potential's cell as it was.", "In our tests the cohesive energies of 22 transition metals missed by 0.4 eV per atom on average, and a compound carries its elements' errors in proportion.", "The states at the Fermi level are averaged over about 0.1 eV.", "A label such as Ti1 counts that element's sites, in the structure's order.", "The formation energy is relative to ω-Ti (lower in r²SCAN than its usual form) and ferromagnetic fcc Co (lower in r²SCAN than its usual form).", "r²SCAN puts the magnetic metals Cr, Fe and Co too low in energy beside many of their compounds, so one that has been made can seem unstable, most of all where that element is among its competing phases. In our tests, the formation energies of CoSb, Co₂P, Zr₂Co, HfCo₂, FeGe, FeSi and Cr₃Si lay about 0.1 to 0.2 eV per atom above measured ones, but those of Pt's alloys with Cr or Fe (CrPt₃, FePt, FePt₃ and Fe₃Pt) lay about as far below."], "caution": "Some of these results are doubtful; see the notes after them.", "values": {"formation_energy_eV_per_atom": -0.108, "energy_above_hull_meV_per_atom": 96, "cohesive_energy_eV_per_atom": 4.8, "band_gap_eV": 0.0, "states_at_fermi_level_per_eV_per_atom": 1.02, "unenhanced_sommerfeld_coefficient_mJ_per_K2_per_mol_of_atoms": 2.4, "density_g_per_cm3": 5.46, "volume_Å3_per_atom": 15.39, "magnetic_order": "ferromagnetic", "kind_of_order_is_decided_in_this_method": false, "net_moment_μB_per_formula_unit": 0.35, "dimensions_of_bonding": 3, "is_polar": false, "nearest_neighbours_Å": {"Ti–Co": 2.39}, "neighbours": {"Ti1": "3 Co (1 at 2.46, 1 at 2.51 and 1 at 3.05 Å, the nearest two 141° apart) and 10 Ti at 2.84 to 3.26 Å", "Ti2": "3 Co (1 at 2.39, 1 at 2.40 and 1 at 2.96 Å, the nearest two 80° apart) and 9 Ti at 2.84 to 3.26 Å", "Co": "9 Ti (6 at 2.39 to 2.51 and 3 at 2.96 to 3.05 Å)"}, "shortest_distances_of_other_pairs_Å": {"Co–Co": 3.08}, "lowest_mixture_of_other_formulas": [{"formula": "TiCo", "space_group": "Pm-3m", "share_of_atoms": 0.5, "formation_energy_eV_per_atom": -0.408, "structure_is_from": "the Materials Project"}, {"formula": "Ti", "share_of_atoms": 0.5}], "energy_above_that_mixture_meV_per_atom": 96}, "measured": ["Measured on Ti3Co (phase not stated): band gap 0 eV (a metal, no gap)."], "structure": {"cell": {"a": 5.337, "b": 8.56, "c": 5.389}, "sites": [["Ti", "4c", 0.0207, 0.25, 0.1593], ["Ti", "8d", 0.2096, 0.0516, 0.6409], ["Co", "4c", 0.3941, 0.25, 0.8931]], "relaxed_in": "r²SCAN", "before_relaxation": {"source": "a calculated one, made by putting other elements into a structure from the Materials Project or the Crystallography Open Database and relaxing it with the learned potential PET-OMat", "space_group": "Pnma", "cell": {"a": 5.472, "b": 8.56, "c": 5.296}, "sites": [["Ti", "4c", 0.0254, 0.25, 0.148], ["Ti", "8d", 0.2017, 0.0489, 0.6443], ["Co", "4c", 0.3945, 0.25, 0.8901]]}}, "notes_on_the_results": {"notes": ["Another structure of this formula, one built by analogy in space group Cmcm, lies 29 meV per atom below the crystal. That structure has a formation energy of −0.137 eV per atom and 15.4 Å³ per atom, and is listed with 8 atoms in its primitive cell. On its own mesh of k-points, that structure's gap is zero in r²SCAN.", "The magnetic order is undecided, since the lowest states are too close to rank with confidence. DFT often gives a metal weak moments that the real one lacks, so this one's may not be real."]}, "run_times": {"relaxation_and_ground_state": ["The learned potential PET-OMat, first guess at the structure, which DFT may not use (16 atoms): 6 s on 4 vCPUs (AMD EPYC).", "r²SCAN single point, 3 runs (16 atoms): from 15 s (36 k-points, spin-polarised) to 81 s (448 k-points, spin-polarised) on 4 vCPUs (AMD EPYC), summing to 2.2 min.", "r²SCAN single point, 7 runs (spin-polarised): from 10 s (16 atoms, 128 k-points, light settings) to 5.6 min (32 atoms, 224 k-points) on 16 vCPUs, summing to 12 min.", "r²SCAN single point, 4 runs (32 atoms, spin-polarised): from 4 s (64 k-points, light settings) to 6 s (224 k-points) on one H100 GPU, summing to 19 s.", "r²SCAN relaxation, 2 runs (spin-polarised): 49 s (16 atoms, 150 k-points, 9 steps) and 3.6 min (32 atoms, 224 k-points, 7 steps) on 16 vCPUs (AMD EPYC).", "r²SCAN single point, 4 runs (spin-polarised, light settings): from 34 s to 2.8 min (both of those: 16 atoms, 150 k-points) on 16 vCPUs (AMD EPYC), summing to 7.2 min.", "r²SCAN single point, 3 runs (spin-polarised, light settings): from 10 s (32 atoms, 64 k-points) to 51 s (16 atoms, 150 k-points) on one H100 GPU, summing to 74 s.", "r²SCAN single point with band energies (16 atoms, 448 k-points, bands at 180 k-points, spin-polarised): 18 min on 4 vCPUs (AMD EPYC 7571).", "Together these used 7.6 vCPU-hours and 93 s of an H100."]}}